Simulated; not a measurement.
{"formula": "CrSbF10", "space_group": "P2_1/c", "property": "electric field gradients and quadrupole couplings", "method": {"name": "r²SCAN+U+rVV10 (U = 1 eV on Cr)", "program": "dft", "known_error": "In our tests on 74 crystals, none a known magnet or with a U, 83 quadrupole couplings lay typically 10% from the measured ones, but small ones can be far off, and in four salts with nearly degenerate d orbitals Fe's Mössbauer splittings were mostly 1.6 to 3 times too large."}, "notes": ["The gradients are for atoms at rest. Vzz is the tensor's principal value of largest size. A coupling is the size of eQVzz/h, for the isotope's tabulated quadrupole moment Q (Stone, IAEA, INDC(NDS)-0833, 2021). A site's number counts its element's sites in the structure's order.", "Spin–orbit coupling is left out, which can move the gradients at and beside Sb. In our tests it moved some heavy elements' by next to nothing, and Bi's in Bi₂Se₃ by over half.", "The gradients are those of the magnetic state, whose order, uneven filling of the orbitals or slight distortion can give a site a gradient or an asymmetry that the structure's symmetry forbids. Where it makes a site's atoms differ, the largest is given. An NQR line leaves out the hyperfine field of that order, which would split it.", "The remaining notes are on the crystal's structure and ground state.", "In our tests on five chlorides and bromides, the gap in r²SCAN with a U was up to 1.5 eV too narrow. We have tested no fluoride, whose gap may be several eV too narrow.", "r²SCAN+U+rVV10 can choose the wrong magnetic order, or give one to a crystal that really has none."], "caution": "Some of these results are doubtful; see the notes after them.", "values": {"sites": {"Cr": {"Vzz_1e21_V_per_m2": 2.31, "asymmetry": 0.97, "isotope": "53Cr", "quadrupole_coupling_size_MHz": 8.36, "highest_NQR_line_MHz": 4.8}, "Sb1": {"Vzz_1e21_V_per_m2": 21.9, "asymmetry": 0.11, "Vzz_axis": "towards a neighbouring F", "isotope": "121Sb", "quadrupole_coupling_size_MHz": 287, "highest_NQR_line_MHz": 86.0}, "Sb2": {"Vzz_1e21_V_per_m2": 22.2, "asymmetry": 0.07, "Vzz_axis": "towards a neighbouring F", "isotope": "121Sb", "quadrupole_coupling_size_MHz": 292, "highest_NQR_line_MHz": 87.4}, "F1": {"Vzz_1e21_V_per_m2": 10.0, "asymmetry": 0.4}, "F2": {"Vzz_1e21_V_per_m2": 16.9, "asymmetry": 0.12}, "F3": {"Vzz_1e21_V_per_m2": 15.8, "asymmetry": 0.33}, "F4": {"Vzz_1e21_V_per_m2": 17.1, "asymmetry": 0.09}, "F5": {"Vzz_1e21_V_per_m2": 15.3, "asymmetry": 0.33}, "F6": {"Vzz_1e21_V_per_m2": 16.9, "asymmetry": 0.1}, "F7": {"Vzz_1e21_V_per_m2": 17.5, "asymmetry": 0.07}, "F8": {"Vzz_1e21_V_per_m2": 12.2, "asymmetry": 0.95}, "F9": {"Vzz_1e21_V_per_m2": 9.98, "asymmetry": 0.37}, "F10": {"Vzz_1e21_V_per_m2": 12.5, "asymmetry": 0.94}}}, "structure": {"cell": {"a": 5.354, "b": 9.859, "c": 11.879, "beta": 99.41}, "sites": [["Cr", "4e", 0.3306, 0.2451, 0.2106], ["Sb", "2a", 0, 0, 0], ["Sb", "2c", 0, 0, 0.5], ["F", "4e", 0.0388, 0.1968, 0.2308], ["F", "4e", 0.0856, 0.5788, 0.6445], ["F", "4e", 0.1296, 0.0856, 0.6482], ["F", "4e", 0.1825, 0.6571, 0.0459], ["F", "4e", 0.2098, 0.159, 0.0546], ["F", "4e", 0.2723, 0.0688, 0.4377], ["F", "4e", 0.2813, 0.5797, 0.453], ["F", "4e", 0.4143, 0.1741, 0.8362], ["F", "4e", 0.4576, 0.6848, 0.8617], ["F", "4e", 0.4919, 0.1012, 0.2504]], "relaxed_in": "r²SCAN+U+rVV10 (U = 1 eV on Cr)", "starting_structure": "a calculated one from the Materials Project"}, "ground_state": {"method": "r²SCAN+U+rVV10", "program": "dft", "energy_above_hull_meV_per_atom": 0, "magnetic_order": "ferromagnetic", "kind_of_order_is_decided_in_this_method": false}, "notes_on_the_results": {"notes": ["By Löwdin's projections, Sb1's p orbital along the axis of Vzz holds 0.49 electrons, and the two across it 0.48 each on average; Sb2's p orbital along the axis of Vzz holds 0.49 electrons, and the two across it 0.48 each on average. These counts move charge from anions to cations, so they compare only between sites with like neighbours, and to about 0.03 electron. In our tests an imbalance of under 0.2 electron followed the gradient poorly.", "Where the asymmetry is near 1, Vzz's sign and axis say little.", "The remaining notes are on the crystal's structure and ground state.", "The magnetic order is undecided, since the lowest states are too close to rank with confidence.", "The electrons with a U may settle in several states, and this is the lowest that a search found in this cell."]}, "run_times": {"this_property": ["r²SCAN+U+rVV10 single point with electric field gradients (48 atoms, 72 k-points, spin-polarised): 1.9 min on 16 vCPUs (AMD EPYC).", "r²SCAN+U+rVV10 single point (48 atoms, 72 k-points, spin-polarised): 2.4 min on 16 vCPUs (AMD EPYC).", "Together these used 67 vCPU-minutes."]}}